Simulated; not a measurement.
{"formula": "WTe2", "space_group": "P6_3/mmc", "property": "point defect", "of": {"defect": "W on Te's site"}, "method": {"name": "r²SCAN+rVV10 supercell at one k-point, searched from several starting structures in PBEsol, corrected for its size, and set against HSE06's band edges", "program": "VASP 6.6.1, with our DFT code for the band edges and the permittivity, and pydefect 0.10.1 for the correction", "known_error": "This sort of defect wasn't checked systematically, but donors' levels deeper than 0.1 eV were 0.4 eV from measured ones on average, and anion vacancies' 0.6 eV; formation energies were 0.5 eV off for Schottky and Frenkel pairs, nearly all in halides, and a like calculation of neutral oxygen vacancies was 0.8 eV off."}, "notes": ["Charges from +2 to −4 were calculated, in a supercell of 54 atoms whose images lie 10.6 Å apart. There, at one mean-value k-point, away from Γ, VASP relaxed 30 defect structures with PBEsol, and then, with r²SCAN+rVV10, the best at each charge that the defect held. A relaxation stops, often at its first step in the second functional, once it is predicted to gain under 4 meV more in the first or 8 meV in the second, and that gain is counted. One that runs out of steps may have up to 50 meV left. The size correction (after Kumagai and Oba) uses a static permittivity of 8.3 to 18.5 by axis.", "Each charge's spin was chosen at a k-point that splits degenerate levels, and in PBEsol unless another came close there, so a higher one may be the true one. An electron that might trap itself beside it wasn't sought. Only the nearest neighbours are listed, so longer bonds may be left out.", "The remaining notes are on the crystal's structure and ground state.", "A real form can lie above another if it is made at high pressure or temperature. DFT can also misrank two forms, as r²SCAN puts rutile above anatase, and hcp Co above bcc.", "Without spin–orbit coupling, a narrow gap in r²SCAN+rVV10 of a compound of Sb, Te, Hg or Tl can be too wide as well as too narrow.", "With spin–orbit coupling a gap in r²SCAN+rVV10 is usually too narrow, so it needn't be nearer the real one than the gap without."], "caution": "Some of these results are doubtful; see the notes after them.", "values": {"stable_charges": null, "transition_levels": null, "formation_energy_with_fermi_level_at_valence_band_top_eV": null, "formation_energy_with_fermi_level_in_mid_gap_eV": null}, "structure": {"cell": {"a": 3.539, "c": 14.212}, "sites": [["W", "2c", "1/3", "2/3", 0.25], ["Te", "4f", "1/3", "2/3", 0.6234]], "relaxed_in": "r²SCAN+rVV10", "starting_structure": "a calculated one from the Materials Project"}, "ground_state": {"method": "r²SCAN+rVV10", "program": "our DFT code", "energy_above_hull_meV_per_atom": 30, "magnetic_order": "none"}, "notes_on_the_results": {"notes": ["The band edges are HSE06's, by our DFT code, 1.2 eV apart. Aligned by the mean electrostatic potential, HSE06's valence-band top lies 0.16 eV below r²SCAN+rVV10's, and its conduction-band bottom 0.11 eV above r²SCAN+rVV10's, whose gap is 0.97 eV with the supercell's settings. These values leave out spin–orbit coupling, which narrows the ground state's gap by 0.19 eV. Unless it is said below, a deep level stays put while those edges move, so its depth changes by that edge's shift.", "The defect's levels aren't settled, since not every starting structure settled in the search for a distortion that traps a hole there.", "What follows is what came out all the same, and none of it is settled. As the Fermi level rises through the gap, the defect's charge goes from +1 to 0, then −1. (+1/0) lies 0.61 eV above the valence-band top and 0.63 eV below the conduction-band bottom. (0/−1) lies 0.70 eV above the valence-band top and 0.54 eV below the conduction-band bottom.", "At a charge of 0, it has 3 W at 2.42 to 2.70 Å and 1 Te at 2.85 Å, where Te had 3 W at 2.72 Å, and lies 1.0 Å off the site. At a charge of −1, with one unpaired electron and 57% of the atoms' spin on one W, it has 3 W at 2.44 to 2.73 Å and 2 Te at 2.93 to 2.97 Å, where Te had 3 W at 2.72 Å, and lies 0.9 Å off the site. At a charge of +1, with one unpaired electron and 41% of the atoms' spin on two W, it has 3 W at 2.44 to 2.47 Å, where Te had 3 W at 2.72 Å.", "Formation energy, not settled: 4.82 eV with the Fermi level in mid-gap (4.21 eV at the valence-band top and 4.28 eV at the conduction-band bottom), under the conditions of growth that favour the defect most, with chemical potentials, counted from the elements at 0 K, of 0.00 eV for W and −0.13 eV for Te, in equilibrium with elemental W. Under the conditions that favour it least, it costs 0.38 eV more.", "At a charge of +1 the defect can capture an electron from the conduction-band bottom, which frees 0.63 eV. Its luminescence isn't settled, since its levels aren't, so these numbers are only for information. The atoms then move, by 17.3 amu^½ Å in mass-weighted distance, and give 0.22 eV to phonons, so the emission peaks at 0.40 eV. By the forces that set off that motion, the phonons' mean energy is 6 meV, and so the Huang–Rhys factor is 35. That makes the band 0.09 eV wide at half its height in the cold, and 0.25 eV at 300 K. The two states' parabolas cross 0.18 eV up, which is the classical barrier to capture without light. Any error in HSE06's gap passes into these energies.", "Where W has a partly filled d or f shell, its levels are less sure, since r²SCAN misplaces such a shell. The spin isn't settled, since with two unpaired electrons the charge of 0 lies only about 0.13 eV higher than with none. Not every starting structure settled in the search for a distortion that traps a hole at a charge of 0, so a lower state at a charge of +1 may have been missed.", "These further numbers aren't settled. A state at a charge of +2 isn't counted, since a carrier is too loosely held for this method to be trusted on its energy. If it is counted, then by r²SCAN+rVV10's own states, at +2, +1, 0, −1 and −2, (+2/+1) lies 0.08 eV above the valence-band top. A carrier in a wide orbital is counted from its band edge there, and moves with it from r²SCAN to HSE06. The energy of so spread a hole depends on the cell. At its one k-point, the perfect crystal's highest filled level lies 0.17 eV below the valence-band top. At a charge of +1 the search for a trapped hole found one that is bound by 0.38 eV, but its level reached the gap's other edge, where this method can't follow it. The distortion that traps the hole costs 0.13 eV, so that its light would peak at 0.74 eV.", "The remaining notes are on the crystal's structure and ground state.", "The crystal lies 30 meV per atom above another structure of this formula, one from the Materials Project in space group Pmn2_1."]}, "run_times": {"this_property": ["Our DFT code, r²SCAN single point, 2 runs (6 atoms): 4 s (98 k-points) and 4 s (363 k-points) on 4 vCPUs (AMD EPYC 9R45).", "Our DFT code, r²SCAN single point with band energies, 4 runs (6 atoms): from 4 s (98 k-points, bands at 24 k-points) to 9 s (128 k-points, bands at 4 k-points) on 4 vCPUs, summing to 25 s.", "Our DFT code, HSE06 single point with band energies (6 atoms, 128 k-points, bands at 2 k-points): 77 s on 16 vCPUs (Intel Xeon).", "Our DFT code, r²SCAN DFPT Γ-point phonons, permittivity and Born charges with their ground state (6 atoms, 243 k-points, further k-points of its own for the field's response): 71 s on 4 vCPUs (AMD EPYC 9R45).", "pydefect, finite-size charge corrections, 36 runs: 2 to 4 s each on 4 vCPUs (Intel Xeon), summing to 83 s.", "Its runs, timed or not, include those on the perfect crystal, and any on an element, but not those behind its hull of competing phases."]}}